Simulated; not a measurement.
{"formula": "La2Au2Zn15", "space_group": "R-3m", "property": "electric field gradients and quadrupole couplings", "method": {"name": "r²SCAN", "program": "dft", "known_error": "These runs use's own PAW data, which differ from the ground state's."}, "notes": ["The gradients are for atoms at rest. Vzz is the tensor's principal value of largest size. A coupling is the size of eQVzz/h, for the isotope's tabulated quadrupole moment Q (Stone, IAEA, INDC(NDS)-0833, 2021). A site's number counts its element's sites in the structure's order.", "Spin–orbit coupling is left out, which can move the gradients at and beside Au. In our tests it moved some heavy elements' by next to nothing, and Bi's in Bi₂Se₃ by over half."], "caution": "Some of these results are doubtful; see the notes after them.", "values": {"sites": {"La": {"Vzz_1e21_V_per_m2": -2.99, "asymmetry": 0.0, "isotope": "139La", "quadrupole_coupling_size_MHz": 14.9, "highest_NQR_line_MHz": 3.19}, "Au": {"Vzz_1e21_V_per_m2": 2.37, "asymmetry": 0.0, "Vzz_axis": "along c (towards a neighbouring Au)", "isotope": "197Au", "quadrupole_coupling_size_MHz": 31.4, "highest_NQR_line_MHz": 15.7}, "Zn1": {"Vzz_1e21_V_per_m2": 2.27, "asymmetry": 0.29, "isotope": "67Zn", "quadrupole_coupling_size_MHz": 6.71, "highest_NQR_line_MHz": 1.98}, "Zn2": {"Vzz_1e21_V_per_m2": -3.75, "asymmetry": 0.62, "isotope": "67Zn", "quadrupole_coupling_size_MHz": 11.1, "highest_NQR_line_MHz": 3.12}, "Zn3": {"Vzz_1e21_V_per_m2": 1.35, "asymmetry": 0.09, "isotope": "67Zn", "quadrupole_coupling_size_MHz": 3.97, "highest_NQR_line_MHz": 1.19}}}, "structure": {"cell": {"a": 9.074, "c": 13.306}, "sites": [["La", "6c", 0, 0, 0.3412], ["Au", "6c", 0, 0, 0.1096], ["Zn", "9d", 0.5, 0, 0.5], ["Zn", "18f", 0.2883, 0, 0], ["Zn", "18h", 0.1634, 0.8366, 0.4897]], "relaxed_in": "r²SCAN", "starting_structure": "a calculated one from the Alexandria database"}, "ground_state": {"method": "r²SCAN", "program": "dft", "energy_above_hull_meV_per_atom": 13, "magnetic_order": "none"}, "notes_on_the_results": {"notes": ["By Löwdin's projections in the DFT code, Au's d orbitals hold 9.74 electrons, and dxy + dx²−y² − (dxz + dyz)/2 − dz² is +0.01, with z along the axis of Vzz. These counts move charge from anions to cations, so they compare only between sites with like neighbours, and to about 0.03 electron. A positive imbalance makes Vzz more positive, but uneven p orbitals, which aren't counted, often outweigh it.", "The gradient at Au is less sure than the known error says. Those of linear gold(I) were 11 to 38% too small, and those of square-planar gold(III) up to 1.9 mm/s off, most of all where the measured one is near zero.", "At La, Zn1, Zn2 and Zn3, a coarser mesh of k-points may change the gradient by up to a quarter, or by 0.04 × 10²¹ V/m² where it is small."]}, "run_times": {"this_property": ["r²SCAN single point with electric field gradients (19 atoms, 720 k-points): 61 s on 4 vCPUs (Intel Xeon).", "r²SCAN single point with electric field gradients on a coarser k-mesh as a check (19 atoms, 7×7×7 k-mesh): 94 s on 4 vCPUs (Intel Xeon).", "r²SCAN single point (19 atoms, 7×7×7 k-mesh): 24 s on 16 vCPUs (AMD EPYC).", "Together these used 17 vCPU-minutes."]}}